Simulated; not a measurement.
{"formula": "GaP", "space_group": "F-43m", "property": "the electronic and static permittivities, Born charges and optical vibrations at Γ", "method": {"name": "the dielectric response, starting from the crystal as relaxed in B3LYP", "program": "our DFT code", "run_in": "B3LYP", "by_quantity": ["birefringence: B3LYP, of the electrons alone, at long wavelengths; in size", "refractive index: B3LYP, of the electrons alone, at long wavelengths"], "in_general": "Perturbation theory gives the electronic permittivity and, except in most magnets, the Born charges. Where it can't take the ground state's functional, another stands in. Harmonic vibrations give the ions' part. Against measurements, r²SCAN's electronic permittivity was typically 5% off (HSE06's 2%), at worst 31% high or 66% low, and the top frequency 3%. Across 120 crystals, r²SCAN's static permittivity was typically 4% off below 20, and 21% above. Our DFT code gives the electrons' response and force constants. A repeat uses VASP. Our own scripts take slopes where runs give only forces or Berry phases, impose symmetry and sum rules, find the modes, and apply Gonze and Lee's formulas."}, "caution": "Some of these results are doubtful; see the notes after them.", "structure": {"cell": {"a": 5.531}, "sites": [["Ga", "4a", 0, 0, 0], ["P", "4c", 0.25, 0.25, 0.25]], "relaxed_in": "B3LYP", "starting_structure": "a measured one from the Crystallography Open Database"}, "values": {"electronic_permittivity": 9.19, "static_permittivity": 11.5, "refractive_index": 3.031, "birefringence": 0, "lowest_optical_vibration_at_Γ_in_cm⁻¹": 349, "highest_vibration_at_Γ_without_the_longitudinal_shift_in_cm⁻¹": 349, "highest_vibration_at_Γ_with_the_longitudinal_shift_in_cm⁻¹": 390}, "notes_on_the_results": {"notes": ["Our DFT code calculated the response to a field and the vibrations at Γ by perturbation theory in B3LYP, for the relaxed crystal. The field's k-mesh was a little too coarse. So the response is corrected by two thirds of the change that r²SCAN shows from that mesh to a converged one, since HSE06's electronic permittivity changed by about that share in our tests. Uncorrected, its mean is 8.94.", "Electronic permittivity ε∞, with the ions held: 9.19. Well below the gap and above the vibrations, the mean gives a refractive index of 3.031.", "Born charges in e, as means over directions: Ga +2.27, P −2.27.", "Static permittivity, with the ions free and the cell held: 11.5. The ions' part comes from the vibration at 349 cm⁻¹, whose kinetic energy is 69% P and 31% Ga.", "Optical vibrations at Γ, without the longitudinal shift, in cm⁻¹: 349* (×3). Those marked * are infrared-active. With the field that a long polar wave brings, the highest frequency in any direction is 390 cm⁻¹."], "on_the_method": {"caveats": ["Our DFT code calculated the response to a field and the vibrations at Γ by perturbation theory in B3LYP, for the relaxed crystal. The field's k-mesh was a little too coarse. So the response is corrected by two thirds of the change that r²SCAN shows from that mesh to a converged one, since HSE06's electronic permittivity changed by about that share in our tests."]}}, "run_times": {"this_calculation": ["Our DFT code, B3LYP DFPT Γ-point phonons with their ground state (2 atoms, 7×7×7 k-mesh): 27 s on 16 vCPUs (Intel Xeon).", "Our DFT code, B3LYP single point (2 atoms, 5×5×5 k-mesh): 3 s on 16 vCPUs (Intel Xeon).", "Our DFT code, B3LYP DFPT permittivity and Born charges with their ground state, 2 runs (2 atoms): 9 s (5×5×5 k-mesh) and 86 s (7×7×7 k-mesh) on 16 vCPUs (Intel Xeon).", "Our DFT code, r²SCAN DFPT permittivity and Born charges with their ground state, 2 runs (2 atoms, 7×7×7 k-mesh): 6 s and 19 s (10×10×10 non-uniform k-mesh for the field's response in a reduced basis) on 4 vCPUs (Intel Xeon).", "Together these used 35 vCPU-minutes."]}}